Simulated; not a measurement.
{"molecule": "ZnCl2(thf)", "what": "The cross section and rate for the ionisation of dichloro(tetrahydrofuran)zinc by electrons, with its polarisability, in the gas", "formula": "C4H8Cl2OZn", "ligands": {"thf": "tetrahydrofuran"}, "about": "Each species is calculated as one molecule in vacuum, in its lowest form found. Molecules are chosen to fill series, and some have never been made.", "series": ["The ions of MCl2(thf), in the gas", "The ions of Zn(thf)X2, in the gas", "The ions of ZnCl2L (L neutral), in the gas"], "method": {"structure": "The lowest form found of the neutral, a singlet, from starts that the learned potential OrbMol-v2 proposed. It was relaxed in ωB97X-D3(BJ), in PySCF.", "cross_section": "The binary-encounter-Bethe (BEB) model of Kim and Rudd (Phys. Rev. A 50, 3954), a formula with no fitted constant, on the binding and kinetic energies of Hartree–Fock orbitals from PySCF 2.15.1. Those are in def2-TZVP. The level with the largest share (94%) of the orbital that ωB97X-D3(BJ)'s ion lacks is moved to ωB97M-V's vertical ionisation energy, as is any that lies above that, and the others keep Hartree–Fock's energies, which are often too deep. The rates depend strongly on those levels, so they're rougher than the peak. It's the total over all the ions that a collision gives, but leaves out excitation followed by autoionisation. Orbitals of like energies are listed together. Atoms beyond Ne have that basis uncontracted, and SBKJC core potentials, after Huo and Kim (Chem. Phys. Lett. 319, 576). Ionisation from those cores is left out.", "on_G₀W₀'s_levels": "The same sum, on ωB97X-D3(BJ)'s orbitals in that basis, with their binding energies from PySCF's G₀W₀ (density-fitted, by analytic continuation), and with no level moved. Each estimates a band of the photoelectron spectrum, without spin–orbit coupling, though beyond about 20 eV a real band often breaks up into satellites. Levels that DFT puts deeper than 40 eV only keep DFT's energies, and are marked so. A level's make-up is Löwdin's, in the free atoms' orbitals.", "dipole_and_polarisability": "ωB97M-V without its VV10 term, in PySCF, with all electrons in x2c-TZVPPall and diffuse functions. The polarisability is the electronic part alone, from the dipole in small static fields."}, "checks_against_measurements": ["On 13 measured peak cross sections of main-group molecules (etchants, CO2 and halides of Si, Ga, Ge and Sn), BEB on Hartree–Fock's levels is off by a mean of 1.54 Å² (20.6%), and it misses the limits that were set beforehand (20% in values, 50% in their differences, and 85% of those with the right sign). Its mean signed error is -9.8%, and its largest is 3.71 Å². Its differences between related molecules are 38% off, and 10 of the 11 that are clearly not zero have the right sign. On those 13, BEB on G₀W₀'s levels is off by 22.7%, and misses the limits too. On 7 more (alcohols, oxides of nitrogen and C2H2), which are too few to judge, the two are off by 12.5% and 20.6%, or 16.1% and 19.5% with a rough value for SiMe4.", "The rates, and the cross sections away from the peak, aren't checked.", "On 240 measured photoelectron bands up to 20 eV, of 50 small closed-shell molecules with no metal (matched in order), G₀W₀ is off by a mean of 0.24 eV (1.6%) and at most 1.0 eV, which passes the limit of 3% that was set beforehand. On 58 measured first bands of closed shells, many with heavy atoms, G₀W₀ is off by a mean of 0.15 eV (1.3%) and at most 0.5 eV, which passes the limit of 3% that was set beforehand. Radicals' aren't checked.", "On 16 measured polarisabilities (of hydrides, halides, three metallocenes and OsO4), ωB97M-V is off by a mean of 0.31 Å³ (3.6%), which passes the limit of 6% that was set beforehand, as do its trends. It had no case like this one, so this counts as unchecked."], "vertical_ionisation_energy_eV": {"ωB97M-V": 10.68, "PBE0-D3(BJ)": 10.18, "r²SCAN-D4": 9.82, "B2GP-PLYP-D3(BJ)": 10.52}, "Hartree–Fock_orbitals_[binding_eV,kinetic_eV,electrons]": [[11.5, 28.1, 4, "moved to the ionisation energy"], [11.7, 28.2, 2], [11.9, 22.6, 2], [12.5, 26.6, 2], [12.9, 45.0, 2], [13.5, 43.9, 2], [13.6, 30.4, 2], [14.1, 34.5, 2], [14.4, 35.3, 2], [15.2, 42.9, 2], [16.1, 37.0, 2], [17.1, 36.7, 2], [17.9, 38.7, 2], [19.5, 39.0, 2], [19.8, 45.2, 2], [22.4, 278.3, 10], [22.9, 65.4, 2], [23.7, 74.8, 2], [28.0, 33.3, 2], [28.3, 23.9, 4], [29.7, 40.3, 2], [39.1, 66.6, 2], [106.9, 151.0, 6], [159.1, 79.1, 2], [307.1, 436.0, 8], [561.3, 794.4, 2]], "BEB_cross_section_Å²": {"12 eV": 0.362, "15 eV": 2.28, "20 eV": 6.32, "30 eV": 12.4, "50 eV": 17.9, "70 eV": 19.3, "100 eV": 19.1, "200 eV": 15.6, "500 eV": 9.5, "1000 eV": 5.89}, "its_peak": {"eV": 79, "Å²": 19.4}, "BEB_rate_coefficient_for_Maxwellian_electrons_m³_per_s": {"kT = 2 eV": {"value": 3.2e-16, "with_the_methods'_highest_and_lowest_ionisation_energies": [3.2e-16, 4.4e-16]}, "kT = 3 eV": {"value": 3.1e-15, "with_the_methods'_highest_and_lowest_ionisation_energies": [3.1e-15, 3.7e-15]}, "kT = 5 eV": {"value": 2.2e-14, "with_the_methods'_highest_and_lowest_ionisation_energies": [2.2e-14, 2.5e-14]}, "kT = 10 eV": {"value": 1.2e-13, "with_the_methods'_highest_and_lowest_ionisation_energies": [1.2e-13, 1.3e-13]}}, "on_G₀W₀'s_levels": {"G₀W₀_levels_[binding_eV,kinetic_eV,electrons,make-up]": [[10.9, 34.8, 6, "95% Cl 3p"], [11.3, 26.0, 2, "93% Cl 3p"], [11.7, 53.7, 2, "48% O 2p"], [11.9, 29.4, 2, "93% Cl 3p"], [12.5, 53.5, 2, "47% Cl 3p, 20% O 2p"], [12.9, 30.9, 2, "50% C 2p, 46% H 1s"], [13.4, 35.7, 4, "73% C 2p"], [14.1, 43.6, 2, "41% C 2p, 23% O 2p"], [15.1, 36.7, 2, "52% C 2p, 29% H 1s"], [15.7, 49.2, 2, "48% C 2p, 20% H 1s"], [16.6, 57.7, 2, "44% C 2p, 22% H 1s"], [17.3, 223.0, 2, "69% Zn 3d"], [17.5, 263.3, 6, "86% Zn 3d"], [17.6, 292.9, 2, "97% Zn 3d"], [17.9, 92.3, 2, "41% C 2p, 23% Zn 3d"], [18.5, 79.5, 2, "34% C 2p, 24% O 2p"], [20.6, 40.6, 2, "30% C 2p, 29% C 2s"], [21.2, 44.3, 2, "30% C 2s, 25% C 2p"], [24.0, 19.0, 2, "87% Cl 3s"], [24.0, 26.5, 2, "62% Cl 3s, 20% C 2s"], [24.5, 31.2, 2, "36% Cl 3s, 32% C 2s"], [25.8, 41.6, 2, "54% C 2s"], [33.3, 66.3, 2, "59% O 2s"], [91.1, 150.3, 6, "100% Zn 3p", "DFT's"], [138.3, 78.7, 2, "100% Zn 3s", "DFT's"], [281.1, 435.5, 8, "99% C 1s", "DFT's"], [524.9, 793.8, 2, "100% O 1s", "DFT's"]], "BEB_cross_section_Å²": {"12 eV": 0.434, "15 eV": 2.71, "20 eV": 7.11, "30 eV": 13.8, "50 eV": 19.6, "70 eV": 21.1, "100 eV": 20.9, "200 eV": 17.2, "500 eV": 10.5, "1000 eV": 6.55}, "its_peak": {"eV": 80, "Å²": 21.2}, "BEB_rate_coefficient_for_Maxwellian_electrons_m³_per_s": {"kT = 2 eV": 3.7e-16, "kT = 3 eV": 3.5e-15, "kT = 5 eV": 2.5e-14, "kT = 10 eV": 1.4e-13}, "agreement": "Its first level, at 10.85 eV, is 1% above ωB97M-V's vertical ionisation energy without its spin–orbit shift. Its peak is 9% above that on Hartree–Fock's levels, and its rate at kT = 3 eV is 15% above theirs."}, "in_ωB97M-V": {"dipole_moment_D": 6.13, "mean_polarisability_Å³": 15.1}, "atoms_in_ωB97X-D3(BJ)_Å": "Zn 0.000 0.000 0.000; Cl -0.905 -0.176 1.928; Cl 1.360 -0.756 -1.465; C -0.160 3.869 0.224; C 0.728 3.660 -1.029; C 0.048 2.516 -1.786; O -0.688 1.800 -0.768; C -1.264 2.816 0.083; H 0.416 3.701 1.146; H -0.584 4.882 0.279; H 0.800 4.563 -1.653; H 1.750 3.374 -0.740; H 0.731 1.803 -2.264; H -0.682 2.885 -2.527; H -2.155 3.214 -0.430; H -1.564 2.330 1.020", "run_times": ["ωB97X-D3(BJ) relaxations of a neutral species, with its vibrations, and its single points in four functionals and with spin–orbit coupling, and its ions at that structure, its Hartree–Fock orbitals and its dipole in small fields, in PySCF (16 atoms): 1,127 s on 8 vCPUs (AMD EPYC).", "ωB97X-D3(BJ) single points of a neutral and its cation, with the neutral's Hartree–Fock orbitals and G0W0 levels, in PySCF (16 atoms): 175 s on 8 vCPUs (Intel Xeon)."]}